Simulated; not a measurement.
{"formula": "SrPdP", "space_group": "P6_3/mmc", "property": "surface energy and work function", "of": {"face": "(1 0 -1 2)", "termination": "PdP, with 2 Sr at 0.46 Å beneath it as cut"}, "method": {"name": "r²SCAN on a slab", "program": "dft", "known_error": "In our r²SCAN tests, work functions were 0.2 eV too low on average and up to 0.7 (37 faces of 16 crystals), and five elements' mean surface energies within 21% of measurement; compounds' are untested."}, "notes": ["Those differ slightly, which adds to the error of any difference between the runs, and can by itself fail a check.", "The surface stress is rough: in our test on one face of a metal, it went from 0.8 to 1.9 N/m with the mesh and the thickness.", "The cut breaks 12.7 Sr–P (3.27 Å), 12.7 Sr–Pd (3.27 Å) and 4.2 Pd–P (2.39 Å) bonds per nm², for the two new faces together.", "The slab is bare and stoichiometric. A learned potential (PET-OMat) chose its cut and starting positions, from which r²SCAN relaxed it. A reconstruction may have been missed, and no other thickness was tried."], "values": {"surface_energy_J_per_m2": 0.86, "work_function_eV": 3.64, "tensile_surface_stress_averaged_over_directions_N_per_m": 0.4, "outer_atoms_move_out_from_slab_middle_A": {"Pd": -0.06, "P": -0.22}}, "structure": {"cell": {"a": 4.135, "c": 8.932}, "sites": [["Sr", "2a", 0, 0, 0], ["Pd", "2c", "1/3", "2/3", 0.25], ["P", "2d", "1/3", "2/3", 0.75]], "relaxed_in": "r²SCAN", "starting_structure": "a calculated one from the Materials Cloud three-dimensional crystals database, as copied in the data set Massive Atomic Diversity", "slab": {"atoms": 30, "thickness_A": 14.0, "surface_cell": {"a": 4.14, "b": 11.45, "gamma": 90.0}}}, "ground_state": {"method": "r²SCAN", "program": "dft", "energy_above_hull_meV_per_atom": 0, "magnetic_order": "none"}, "run_times": {"this_property": ["The learned potential PET-OMat, first guess at the structure, which DFT may not use (6 atoms): 8 s on 4 vCPUs (AMD EPYC).", "The learned potential PET-OMat, screening and relaxations of candidate slabs, 3 runs (at most 112 atoms): from 23 s (1 face) to 3.6 min (13 faces) on 16 vCPUs (AMD EPYC), summing to 4.6 min.", "r²SCAN relaxation in a fixed cell, 4 runs (cell with vacuum, 5 steps): from 28 s to 55 s (both of those: 24 atoms, 45 k-points) on 16 vCPUs (AMD EPYC), summing to 2.6 min.", "r²SCAN single point, 4 runs: from 31 s (12 atoms, 896 k-points) to 65 s (24 atoms, 98 k-points, cell with vacuum) on 16 vCPUs (AMD EPYC), summing to 3.0 min.", "r²SCAN single point, 2 runs (6 atoms): 52 s (1,862 k-points) and 73 s (1,680 k-points) on 4 vCPUs (AMD EPYC).", "r²SCAN single point (24 atoms, 112 k-points, cell with vacuum): 58 s on 16 vCPUs (AMD EPYC).", "Together these used 3.1 vCPU-hours.", "These runs were for 4 cuts of its faces together."]}}